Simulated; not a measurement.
{"material": "amorphous Y₀.₇Zr₀.₃O₁.₆₅ on 4H-SiC", "family": "amorphous insulators on GaN and silicon carbide", "design": {"channel": "4H-SiC", "host": "Y", "guest": "Zr", "share": 0.3, "nitrogen": 0}, "what": "one cell of amorphous Y₀.₇Zr₀.₃O₁.₆₅", "formula": "Y26Zr11O61", "method": "Quenched from the melt with the learned potential PET-MAD, which also gave the vibrations, and relaxed with its cell in r²SCAN (our DFT code). The gap with vibrations is from one snapshot, so its difference from the gap at rest is noisy. A gap is at Γ. It passes over one filled level for every 20 anions, and up to as many empty ones that are spread over fewer than ten atoms. The optical permittivity is from r²SCAN in VASP.", "check_against_measurements": {"summary": "Barriers for holes were compared with 18 photoemission values from three groups, mostly of simple oxides on GaN. A change of insulator within one group's values was 0.63 eV off, against 1.03 eV for predicting no change, but among the metal oxides alone it was hardly better than predicting no change. Barriers for electrons failed the same check (1.6 eV off, no better than no change), and oxynitrides, the interface's own dipole and the other properties are unchecked.", "properties": {"barrier for holes": {"bar": "missed, with an error in a change of 0.63 eV, where 0.5 was allowed and predicting no change gives 1.03", "least_change_taken_as_resolved": "0.65 eV"}}, "failed": {"barrier for electrons": "an error in a change of 1.63 eV, against a bar of 0.50 and 1.60 for predicting no change"}}, "known_limit": "Against 12 measured cases on GaN and SiC, ten of this method's conduction edges were within about 0.8 eV, as often high as low. MgO's was about 3 eV too low, and that of an oxide of Al and Ti 1.5 eV too high. So a change in the barrier for electrons between insulators was no better than predicting none.", "caveats": ["By our own rule, a cell is partly crystallised if its cations' strongest Bragg peak is over half a perfect crystal's. Glassy ones have 0.15 to 0.4 of it, and some lie between.", "The hybrid's gaps of these glasses can miss those of real films by about 2 eV either way. Silica's is 9.9 eV against a measured 8.9 (Afanas'ev and Stesmans, 2000), and MgO's barriers on GaN are 2.3 eV for holes and 0.1 for electrons, against a measured 1.2 and 2.8 (Supardan and colleagues, 2019)."], "quench_ps": 13.8, "partly_crystallised": false, "density_g_cm3": 5.149, "optical_permittivity_zz": 4.036, "gap_ev": {"r2scan": 4.303, "hse06": 5.351, "dielectric_dependent_pbe0": 6.087, "dielectric_dependent_pbe0_with_vibrations": 5.958}, "cations": {"Y": {"anions_around": 6.615, "median_bond_angstrom": 2.316}, "Zr": {"anions_around": 6.0, "median_bond_angstrom": 2.118}}, "largest_force_left_ev_angstrom": 0.054, "structure_from_learned_potential": {"lattice_angstrom": [[11.154, 0.0, 0.0], [0.0, 11.154, 0.0], [0.0, 0.0, 11.154]], "sites_fractional": [["Y", 0.0319, 0.5567, 0.4809], ["O", 0.7997, 0.7765, 0.1838], ["O", 0.6438, 0.8636, 0.5803], ["Zr", 0.6903, 0.0563, 0.638], ["Y", 0.5988, 0.7415, 0.1078], ["Y", 0.4832, 0.2681, 0.548], ["Zr", 0.0701, 0.5378, 0.0463], ["Y", 0.7413, 0.3778, 0.1002], ["O", 0.1085, 0.3792, 0.4338], ["O", 0.3223, 0.2203, 0.6869], ["O", 0.1909, 0.8135, 0.8347], ["Y", 0.1924, 0.2269, 0.5423], ["O", 0.1262, 0.4553, 0.2014], ["O", 0.5581, 0.0585, 0.3508], ["O", 0.8287, 0.1425, 0.9796], ["Zr", 0.4023, 0.4703, 0.0773], ["Y", 0.752, 0.1074, 0.3505], ["O", 0.0117, 0.8394, 0.5845], ["Y", 0.2418, 0.3961, 0.7663], ["Zr", 0.4146, 0.9586, 0.0184], ["O", 0.0712, 0.7081, 0.1524], ["O", 0.6922, 0.2087, 0.5208], ["O", 0.9787, 0.933, 0.0482], ["O", 0.046, 0.252, 0.6775], ["Zr", 0.5524, 0.5782, 0.3502], ["Y", 0.2895, 0.4237, 0.3473], ["O", 0.5441, 0.7539, 0.3032], ["O", 0.0974, 0.3919, 0.9236], ["Y", 0.6167, 0.7973, 0.7682], ["Y", 0.8749, 0.2879, 0.5587], ["Y", 0.1795, 0.8455, 0.4793], ["O", 0.829, 0.9969, 0.5255], ["Zr", 0.9703, 0.8474, 0.2158], ["O", 0.4062, 0.7877, 0.0764], ["Y", 0.3311, 0.6176, 0.5854], ["Y", 0.7685, 0.9535, 0.9781], ["O", 0.2145, 0.6442, 0.4101], ["Y", 0.5014, 0.2251, 0.2374], ["O", 0.0702, 0.1355, 0.9499], ["O", 0.6948, 0.2421, 0.229], ["Y", 0.9286, 0.2691, 0.8605], ["O", 0.9036, 0.4629, 0.335], ["O", 0.2904, 0.0519, 0.8995], ["O", 0.6965, 0.9732, 0.7989], ["O", 0.5829, 0.3797, 0.6691], ["Zr", 0.9557, 0.1208, 0.1055], ["Y", 0.2657, 0.7305, 0.2099], ["O", 0.3533, 0.3631, 0.9223], ["O", 0.8624, 0.013, 0.2177], ["O", 0.0067, 0.6351, 0.8919], ["O", 0.8784, 0.474, 0.5936], ["O", 0.2246, 0.9235, 0.0924], ["Y", 0.2415, 0.2272, 0.021], ["O", 0.5078, 0.0705, 0.6175], ["Y", 0.9879, 0.0312, 0.6505], ["Y", 0.3442, 0.6991, 0.8976], ["O", 0.5063, 0.5921, 0.9819], ["O", 0.116, 0.1808, 0.1892], ["O", 0.1269, 0.6253, 0.6465], ["O", 0.7666, 0.4052, 0.8977], ["O", 0.1781, 0.0287, 0.5828], ["O", 0.9357, 0.2062, 0.3923], ["O", 0.7282, 0.6234, 0.4235], ["O", 0.5501, 0.3608, 0.0568], ["O", 0.3938, 0.5677, 0.2393], ["Y", 0.8259, 0.7961, 0.5211], ["O", 0.3508, 0.8313, 0.585], ["Y", 0.8134, 0.6027, 0.8893], ["Y", 0.5552, 0.4349, 0.8512], ["O", 0.0878, 0.932, 0.3219], ["Y", 0.3454, 0.0064, 0.7068], ["O", 0.4465, 0.8703, 0.8444], ["Y", 0.4952, 0.8924, 0.436], ["O", 0.8826, 0.5438, 0.0866], ["O", 0.9894, 0.9249, 0.8097], ["O", 0.5139, 0.6077, 0.5224], ["Zr", 0.1273, 0.9536, 0.9381], ["O", 0.3061, 0.4171, 0.5574], ["O", 0.3216, 0.8835, 0.3378], ["Zr", 0.8298, 0.6123, 0.2612], ["O", 0.6412, 0.5981, 0.7748], ["O", 0.4993, 0.39, 0.374], ["O", 0.7178, 0.7635, 0.9425], ["O", 0.8455, 0.7109, 0.7036], ["O", 0.5897, 0.946, 0.0609], ["O", 0.9446, 0.718, 0.3726], ["O", 0.3593, 0.5558, 0.7688], ["Y", 0.6889, 0.5312, 0.6032], ["O", 0.6649, 0.5523, 0.1995], ["O", 0.3799, 0.1058, 0.1249], ["Y", 0.2459, 0.05, 0.2673], ["O", 0.9272, 0.303, 0.1189], ["O", 0.252, 0.5887, 0.0323], ["Zr", 0.0308, 0.7447, 0.7476], ["O", 0.3214, 0.2021, 0.3912], ["O", 0.3328, 0.3332, 0.1732], ["Zr", 0.0132, 0.3309, 0.2797], ["O", 0.8355, 0.1603, 0.7118]]}, "structure_after_r2scan": {"lattice_angstrom": [[11.201, 0.056, -0.13], [0.056, 10.96, -0.044], [-0.13, -0.044, 11.274]], "sites_fractional": [["Y", 0.035, 0.561, 0.4843], ["O", 0.7961, 0.7763, 0.1834], ["O", 0.6479, 0.8624, 0.5807], ["Zr", 0.6942, 0.0562, 0.6339], ["Y", 0.5995, 0.7441, 0.1076], ["Y", 0.4809, 0.2682, 0.5453], ["Zr", 0.0676, 0.5395, 0.0518], ["Y", 0.7395, 0.3723, 0.0927], ["O", 0.1132, 0.3838, 0.4352], ["O", 0.3237, 0.2209, 0.686], ["O", 0.1893, 0.8048, 0.8392], ["Y", 0.1935, 0.229, 0.542], ["O", 0.126, 0.4542, 0.2045], ["O", 0.5634, 0.0605, 0.3532], ["O", 0.8235, 0.1523, 0.9808], ["Zr", 0.4026, 0.4692, 0.0771], ["Y", 0.7566, 0.1088, 0.3516], ["O", 0.0213, 0.8174, 0.5825], ["Y", 0.2287, 0.4041, 0.7656], ["Zr", 0.4108, 0.962, 0.0164], ["O", 0.0725, 0.7092, 0.1511], ["O", 0.6995, 0.2103, 0.5216], ["O", 0.9737, 0.9307, 0.0443], ["O", 0.0525, 0.2648, 0.6792], ["Zr", 0.5524, 0.5791, 0.3478], ["Y", 0.2903, 0.4247, 0.3457], ["O", 0.5461, 0.7572, 0.3017], ["O", 0.0954, 0.3889, 0.9289], ["Y", 0.6132, 0.8016, 0.7662], ["Y", 0.8813, 0.2921, 0.5605], ["Y", 0.1843, 0.8492, 0.4753], ["O", 0.8329, 0.9897, 0.5246], ["Zr", 0.9661, 0.8472, 0.215], ["O", 0.4066, 0.79, 0.0757], ["Y", 0.3348, 0.6149, 0.5879], ["Y", 0.7611, 0.9603, 0.9774], ["O", 0.2118, 0.6457, 0.4221], ["Y", 0.5051, 0.2246, 0.2349], ["O", 0.0644, 0.1349, 0.9506], ["O", 0.6966, 0.2431, 0.2297], ["Y", 0.9278, 0.2708, 0.8585], ["O", 0.9078, 0.4643, 0.3406], ["O", 0.2832, 0.0529, 0.898], ["O", 0.6934, 0.981, 0.7972], ["O", 0.5821, 0.3769, 0.6694], ["Zr", 0.9555, 0.1224, 0.103], ["Y", 0.2664, 0.7363, 0.2043], ["O", 0.3452, 0.3668, 0.9235], ["O", 0.8649, 0.0168, 0.2159], ["O", 0.0031, 0.6325, 0.8965], ["O", 0.8763, 0.4813, 0.5926], ["O", 0.2234, 0.924, 0.0903], ["Y", 0.235, 0.2324, 0.0195], ["O", 0.5101, 0.0689, 0.6136], ["Y", 0.9912, 0.0251, 0.6461], ["Y", 0.3472, 0.6972, 0.8991], ["O", 0.5074, 0.5918, 0.984], ["O", 0.114, 0.1816, 0.1889], ["O", 0.1323, 0.5933, 0.6663], ["O", 0.7668, 0.4061, 0.8948], ["O", 0.1774, 0.0281, 0.5836], ["O", 0.9446, 0.204, 0.4006], ["O", 0.7265, 0.6201, 0.4233], ["O", 0.5473, 0.3539, 0.0529], ["O", 0.391, 0.5707, 0.2399], ["Y", 0.8262, 0.7872, 0.5243], ["O", 0.3543, 0.8324, 0.5862], ["Y", 0.8103, 0.6054, 0.8896], ["Y", 0.5454, 0.4373, 0.8469], ["O", 0.0915, 0.9297, 0.3167], ["Y", 0.3473, 0.0106, 0.7072], ["O", 0.4448, 0.8719, 0.8444], ["Y", 0.4972, 0.8943, 0.4385], ["O", 0.8796, 0.5445, 0.0884], ["O", 0.9932, 0.9207, 0.8031], ["O", 0.5126, 0.6094, 0.5181], ["Zr", 0.1228, 0.9505, 0.9374], ["O", 0.3152, 0.4145, 0.5516], ["O", 0.3246, 0.8845, 0.3385], ["Zr", 0.8258, 0.6085, 0.2621], ["O", 0.6378, 0.6004, 0.7717], ["O", 0.5003, 0.3879, 0.3716], ["O", 0.7115, 0.7678, 0.9415], ["O", 0.8468, 0.7123, 0.7092], ["O", 0.5865, 0.9535, 0.0593], ["O", 0.9405, 0.7195, 0.3684], ["O", 0.3692, 0.5517, 0.7697], ["Y", 0.6841, 0.5281, 0.6034], ["O", 0.6612, 0.5496, 0.1979], ["O", 0.3772, 0.1071, 0.1249], ["Y", 0.2476, 0.0524, 0.2647], ["O", 0.9245, 0.3046, 0.1277], ["O", 0.2513, 0.5897, 0.0326], ["Zr", 0.0345, 0.7327, 0.7502], ["O", 0.3176, 0.2006, 0.3909], ["O", 0.3338, 0.3342, 0.1723], ["Zr", 0.0154, 0.3294, 0.2843], ["O", 0.8459, 0.1572, 0.7086]]}, "run_times": ["r²SCAN and HSE06 on the channel's crystal in our DFT code (8 atoms): 8 s on 16 vCPUs (Intel Xeon).", "melt, quench and vibrations of the glass with PET-MAD, 6 runs (98 atoms): 1,967 to 2,085 s each on 4 vCPUs (AMD EPYC).", "r²SCAN relaxation of the glass in our DFT code, 6 runs (98 atoms): 103 to 769 s each on 16 vCPUs (AMD EPYC, Intel Xeon).", "levels of the glass in our DFT code, once with HSE06 and twice with dielectric-dependent PBE0, 6 runs (98 atoms): 238 to 758 s each on 16 vCPUs (AMD EPYC, Intel Xeon).", "melt and quench of the insulator on the channel with PET-MAD, 10 runs (270 atoms): 672 to 1,290 s each on 16 vCPUs (AMD EPYC, Intel Xeon).", "r²SCAN relaxation of the stack in our DFT code, 10 runs (366 atoms): 202 to 340 s each on 16 vCPUs (Intel Xeon)."]}